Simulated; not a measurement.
{"formula": "CsTlCuCl6", "space_group": "C2", "property": "orbital make-up of the electronic states", "method": {"name": "r²SCAN+U+rVV10 (U = 3 eV on Cu), with Löwdin's projections of the states", "program": "our DFT code", "known_error": "In our tests on eleven compounds of Cr to Ni, VASP's U, which acts on other orbitals than our DFT code's, gave the d states 1 to 9 points more of the valence edge, in one made the lowest empty state another band's, and moved the d states' centre up by up to 0.4 eV and the anion's p down by up to 0.6 in the five where those were compared, while another choice of orbitals often changes a share by 10 to 60% of itself."}, "notes": ["Our DFT code projects the states on free atoms' orbitals, made orthogonal by Löwdin's method, and our own script averages over energy, so counts and shares are approximate.", "A shell's centre is the mean energy of the middle 80% of its filled states, over all its element's atoms, and its marks are the means around their 10% and 90% points. Its count includes its share of the bonds, so a formally empty shell has one too.", "Energies are from the valence-band top, and states are counted down to −12 eV, or −17 for Cs 5p, Tl 6s, Tl 6p and Cl 3p. A shell may have gaps between its marks, so its centre is a mean and needn't be a level. Weight in a distant band can pull a mark far out, and the centre too.", "The U lowers the filled states of the shell that it acts on and raises the empty ones, so these figures depend on its size.", "The shares of the highest filled and the lowest empty state are means over any states that are degenerate with them. Those within 0.3 eV can differ, since a flatter band nearby can outweigh that state.", "The rest of the states lies in shells that aren't named, such as most elements' outer s, or in no orbital, as between the atoms. Most metals' empty p shells aren't projected on, so their neighbours' counts and shares take in part of that weight.", "The empty d shell of Cs isn't projected on, so the other atoms' shares take in part of that weight.", "These states are calculated without spin–orbit coupling, which would split Cs 5p and Tl 6p.", "The remaining notes are on the crystal's structure and ground state.", "In our tests on five chlorides and bromides, the gap in r²SCAN with a U was up to 1.5 eV too narrow.", "r²SCAN+U+rVV10 can choose the wrong magnetic order, or give one to a crystal that really has none.", "Where Cu is beyond divalent, the gap and the moments can be false: r²SCAN with a U gave both to LaCuO₃, whose films are paramagnetic metals (Wang et al., arXiv:2504.07369, 2025)."], "caution": "The crystal's structure or ground state is in some doubt; see the notes after the results.", "values": {"filled_shells": {"Cs 5p": {"electrons_per_atom": 6.0, "centre_eV": -6.21, "lower_mark_eV": -6.3, "upper_mark_eV": -5.8}, "Tl 6s": {"electrons_per_atom": 1.0, "centre_eV": -5.95, "lower_mark_eV": -12.8, "upper_mark_eV": -4.4}, "Tl 6p": {"electrons_per_atom": 1.3, "centre_eV": null, "lower_mark_eV": null, "upper_mark_eV": -1.8}, "Cu 3d": {"electrons_per_atom": 9.3, "centre_eV": -3.24, "lower_mark_eV": -4.6, "upper_mark_eV": -1.4}, "Cl 3p": {"electrons_per_atom": 5.5, "centre_eV": -1.55, "lower_mark_eV": -3.8, "upper_mark_eV": -0.5}}, "shares_within_0.3_eV_of_the_valence_band_top_percent": {"Cl 3p": 85, "Cu 3d": 13, "the rest": 2}, "shares_within_0.3_eV_of_the_conduction_band_bottom_percent": {"Cu 3d": 54, "Cl 3p": 42, "Tl 6p": 1, "the rest": 3}, "shares_of_the_highest_filled_state_percent": {"Cl 3p": 86, "Cu 3d": 12, "the rest": 2}, "shares_of_the_lowest_empty_state_percent": {"Cu 3d": 56, "Cl 3p": 39, "Tl 6p": 1, "the rest": 4}, "other_spins_edge_below_the_valence_band_top_eV": 0.24, "other_spins_edge_above_the_conduction_band_bottom_eV": 0.9, "top_and_bottom_have_opposite_spins": true}, "structure": {"cell": {"a": 6.882, "b": 10.686, "c": 7.759, "beta": 96.04}, "sites": [["Cs", "2a", 0, 0, 0], ["Tl", "2b", 0, 0.3554, 0.5], ["Cu", "2b", 0, 0.7056, 0.5], ["Cl", "4c", 0.1311, 0.5531, 0.6836], ["Cl", "4c", 0.1898, 0.2205, 0.7227], ["Cl", "4c", 0.1779, 0.8543, 0.6626]], "relaxed_in": "r²SCAN+U+rVV10 (U = 3 eV on Cu)", "starting_structure": "a calculated one from the Alexandria database"}, "ground_state": {"method": "r²SCAN+U+rVV10", "program": "our DFT code", "energy_above_hull_meV_per_atom": 51, "magnetic_order": "ferromagnetic", "kind_of_order_is_decided_in_this_method": false}, "notes_on_the_results": {"notes": ["Part of Tl 6p lies far down, among the s bands, which pull its lower mark down to −14.3 eV, and can pull its centre too, which comes out at −7.00 eV, so neither is given as a value.", "The highest energy at which Cs 5p holds most of the states is −6.13 eV, and the next band begins 0.50 eV above that.", "The remaining notes are on the crystal's structure and ground state.", "The magnetic order is undecided, since the lowest states are too close to rank with confidence.", "The gap depends on the order: in r²SCAN+U+rVV10 and on the same k-points, another state, with opposed spins and no net moment, has a gap that is 0.11 eV wider.", "The electrons with a U may settle in several states, and this is the lowest that a search found in this cell."]}, "run_times": {"this_property": ["Our DFT code, r²SCAN+U+rVV10 single point with density of states (9 atoms, 100 k-points, 700-point k-mesh for the density of states, spin-polarised): 78 s on 16 vCPUs (Intel Xeon)."]}}